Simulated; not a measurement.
{"formula": "Sb2Te3", "space_group": "R-3m", "property": "point defect", "of": {"defect": "Al on Sb's site"}, "method": {"name": "HSE06 supercell at one k-point, with the atoms relaxed from where r²SCAN+rVV10 left them after a search in PBEsol, and corrected for its size, with r²SCAN+rVV10's changes of energy in a larger supercell of 95 atoms", "program": "VASP 6.6.1, with our DFT code for the band gap and the permittivities, and pydefect 0.10.1 for the correction", "known_error": "This sort of defect wasn't checked systematically, but donors' levels deeper than 0.1 eV were 0.3 eV from measured ones on average, and anion vacancies' 0.5 eV; those tests had no larger supercell and no relaxation in the hybrid."}, "notes": ["Only the nearest neighbours are listed, so longer bonds may be left out.", "The remaining notes are on the crystal's structure and ground state.", "The ground state's two gaps alone don't show whether spin–orbit coupling has inverted the bands.", "Without spin–orbit coupling, a narrow gap in r²SCAN+rVV10 of a compound of Sb, Te, Hg or Tl can be too wide as well as too narrow.", "With spin–orbit coupling a gap in r²SCAN+rVV10 is usually too narrow, unless the bands are inverted, so it needn't be nearer the real one than the gap without."], "caution": "The crystal's structure or ground state is in some doubt; see the notes after the results.", "values": {"host_band_gap_eV": 0.45, "stable_charges": [0], "further_charges_may_be_stable": true, "transition_levels": []}, "structure": {"cell": {"a": 4.284, "c": 30.999}, "sites": [["Sb", "6c", 0, 0, 0.3971], ["Te", "3a", 0, 0, 0], ["Te", "6c", 0, 0, 0.2148]], "relaxed_in": "r²SCAN+rVV10", "starting_structure": "a measured one from the Crystallography Open Database"}, "ground_state": {"method": "r²SCAN+rVV10", "program": "our DFT code", "energy_above_hull_meV_per_atom": 0, "magnetic_order": "none"}, "notes_on_the_results": {"notes": ["Charges from 0 to −2 were calculated, in a supercell of 50 atoms whose images lie 11.3 Å apart. There, at one mean-value k-point, away from Γ, VASP relaxed twelve defect structures with PBEsol, and then, with r²SCAN+rVV10, the best at each charge that the defect held. A relaxation stops, often at its first step in the second functional, once it is predicted to gain under 4 meV more in the first or 8 meV in the second, and that gain is counted. One that runs out of steps may have up to 50 meV left. The size correction (after Kumagai and Oba) uses a static permittivity of 26 to over 200 by axis, from our DFT code's perturbation theory with r²SCAN. That functional gives this crystal a direct gap of only 0.31 eV, so the permittivity is a rough one, from a coarse k-mesh that avoids the points of high symmetry.", "VASP then relaxed the perfect cell and one of the defect's structures in HSE06, on the same lattice but without dispersion forces. The perfect cell's atoms moved by up to 0.06 Å, which gained 0.09 eV, and the defect's structures were given the same moves beforehand. The valence-band top is the perfect cell's highest level, moved by r²SCAN's step from its k-point to the true top. The gap of 0.45 eV is HSE06's by our DFT code on r²SCAN's structure, plus the 0.01 eV by which relaxing widened it at the cell's k-point. These values leave out spin–orbit coupling, which narrows the ground state's gap by 0.20 eV.", "With r²SCAN+rVV10, VASP also relaxed the states that are stable or nearly so in a larger supercell, of 95 atoms whose images lie 14.9 Å apart, and corrected them likewise. That changed their energies by −0.08 eV at 0. HSE06 wasn't run in that cell, and its energies at those charges are given the same changes.", "The defect is neutral at every Fermi level, with no level found in the gap. No positive state was found to be stable in the gap. No negative state was found to be stable in the gap.", "Counting from the valence-band top, the study from r²SCAN+rVV10's energies, in HSE06's gap of 0.44 eV on r²SCAN's structure, has no level in the gap.", "At a charge of 0, it has 6 Te at 2.79 to 2.90 Å, where Sb had 6 Te at 2.98 to 3.15 Å.", "The defect's own relaxation in HSE06 gained 0.02 eV at 0.", "No run was made at a positive charge, since the search stops where PBEsol shows no level of the defect's own for more holes, so such a state isn't ruled out.", "The remaining notes are on the crystal's structure and ground state.", "Learned potentials relaxed some other structures of this formula and put them higher, and DFT didn't calculate them, so one may still be lower."]}, "run_times": {"this_property": ["Our DFT code, r²SCAN single point, 2 runs (5 atoms): 3 s (64 k-points) and 5 s (338 k-points) on 4 vCPUs (AMD EPYC 9R45).", "Our DFT code, r²SCAN single point with band energies (5 atoms, 169 k-points, bands at 88 k-points): 3 s on 16 vCPUs (Intel Xeon).", "Our DFT code, r²SCAN single point with band energies, 4 runs (5 atoms): from 3 s (121 k-points, bands at 4 k-points) to 5 s (169 k-points, bands at 23 k-points) on 4 vCPUs, summing to 16 s.", "Our DFT code, HSE06 single point with band energies (5 atoms, 100 k-points, bands at 8 k-points): 64 s on 16 vCPUs (AMD EPYC).", "Our DFT code, r²SCAN DFPT permittivity and Born charges with their ground state (5 atoms, 50 k-points): 73 s on 4 vCPUs (AMD EPYC).", "Our DFT code, r²SCAN DFPT Γ-point phonons with their ground state (5 atoms, 50 k-points): 2.5 min on 4 vCPUs (AMD EPYC).", "pydefect, finite-size charge corrections, 3 runs: 2 to 3 s each on 4 vCPUs (AMD EPYC), summing to 7 s.", "Its runs, timed or not, include those on the perfect crystal, and the semilocal search for the defect's structures."]}}